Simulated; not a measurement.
{"formula": "Ca2NF", "space_group": "Fd-3m", "property": "band gap under pressure", "method": {"name": "r²SCAN, from cells of slightly less and more volume with the shape and atoms relaxed, at 0 K", "program": "dft", "known_error": "In our tests of r²SCAN on nine mostly stiff crystals without moments, the gap's dE/d ln V was on average 1.0 eV from the measured one and its dE/dP 7 meV per GPa, though a soft crystal's error per GPa can be many times that."}, "notes": ["The remaining notes are on the crystal's structure and ground state.", "The gap in r²SCAN is typically 20 to 30% too narrow, by our tests."], "caution": "Some of these results are doubtful; see the notes after them.", "values": {"gap_slope_with_pressure_meV_per_GPa": null, "gap_slope_with_log_volume_eV": null, "least_direct_gap_slope_with_log_volume_eV": null, "hydrostatic_bulk_modulus_GPa": 76.3}, "structure": {"origin_choice": 2, "cell": {"a": 9.93}, "sites": [["Ca", "32e", 0.2396, 0.2396, 0.2396], ["N", "16c", 0, 0, 0], ["F", "16d", 0.5, 0.5, 0.5]], "relaxed_in": "r²SCAN", "starting_structure": "a calculated one from the Open Quantum Materials Database"}, "ground_state": {"method": "r²SCAN", "program": "dft", "energy_above_hull_meV_per_atom": 0, "band_gap_eV": 2.28, "magnetic_order": "none"}, "notes_on_the_results": {"notes": ["With 2% less and more volume (steps of 0.02 in ln V), and the shape and atoms relaxed, the pressure changes by +1.59 and −1.46 GPa, which is a bulk modulus of 76.3 GPa.", "The r²SCAN gap changes by +36 meV when squeezed and by −45 meV when stretched. Those make no single slope. The squeezed side alone gives a dE/d ln V of −1.80 eV and the stretched side −2.24, and neither counts as a result.", "The least direct gap changes by +35 meV when squeezed and by −44 meV when stretched. Those make no single slope. The squeezed side alone gives a dE/d ln V of −1.75 eV and the stretched side −2.20, and neither counts as a result."]}, "run_times": {"this_property": ["r²SCAN relaxation in a fixed cell, 3 runs (16 atoms, 6×6×6 k-mesh): from 7 s (1 step) to 12 s (3 steps) on 16 vCPUs (AMD EPYC), summing to 29 s.", "r²SCAN single point with band energies, 3 runs (16 atoms, 4×4×4 k-mesh): from 7 s (bands at 8 k-points) to 9 s (bands at 22 k-points) on 4 vCPUs (AMD EPYC), summing to 23 s.", "Together these used 9.3 vCPU-minutes."]}}